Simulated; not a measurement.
{"formula": "Sr2CuPtO6", "space_group": "P2_1/c", "property": "plasma frequency and Fermi velocity", "method": {"name": "r²SCAN+U (U = 3 eV on Cu)", "program": "The DFT code and BoltzTraP2 26.3.1", "known_error": "In our tests on 28 metals, its plasma frequencies missed the measured ones by 13% in the median and were mostly too high, most of all in the magnets Fe and FeSn, at 1.7 and 2.6 times the measured."}, "notes": ["BoltzTraP2 interpolated the bands from 1650 irreducible k-points. The sums over the Fermi surface are at 300 K, without spin–orbit coupling. The plasma frequency is Drude's, unscreened. All electrons are taken to have one mean free path λ, which isn't calculated. Correlations that make electrons heavier are left out.", "These figures depend on the U, and this method can leave a real Mott insulator metallic.", "These are the figures of the magnetic order that is given, and can change much with that order.", "The remaining notes are on the crystal's structure and ground state.", "The magnetic orders were compared without spin–orbit coupling, which is strong on Pt, and can change which is lowest.", "r²SCAN+U can choose the wrong magnetic order, or give one to a crystal that really has none."], "caution": "The crystal's structure or ground state is in some doubt; see the notes after the results.", "structure": {"cell": {"a": 5.742, "b": 5.621, "c": 9.518, "beta": 126.6}, "sites": [["Sr", "4e", 0.25, 0.0229, 0.749], ["Cu", "2a", 0, 0, 0], ["Pt", "2d", 0.5, 0, 0.5], ["O", "4e", 0.1756, 0.0087, 0.2481], ["O", "4e", 0.2793, 0.7215, 0.0378], ["O", "4e", 0.3202, 0.2365, 0.0373]], "relaxed_in": "r²SCAN+U (U = 3 eV on Cu)", "starting_structure": "a calculated one from the Alexandria database"}, "values": {"plasma_frequency_eV": 1.02, "rms_fermi_velocity_1e5_m_per_s": 1.24, "resistivity_times_mean_free_path_1e-16_ohm_m2": 64.1, "lowest_plasma_frequency_eV": 0.91, "highest_plasma_frequency_eV": 1.11, "resistivity_times_mean_free_path_along_best_axis_1e-16_ohm_m2": 55.2, "resistivity_times_mean_free_path_along_worst_axis_1e-16_ohm_m2": 77.0, "spin_polarisation_of_current_percent": -100}, "ground_state": {"method": "r²SCAN+U", "program": "dft", "energy_above_hull_meV_per_atom": 61, "magnetic_order": "ferromagnetic"}, "notes_on_the_results": {"notes": ["The plasma frequency is 1.11 eV along b, 1.04 at 14° from c and 0.91 at 14° from the normal to the bc plane, with a root mean square of 1.02.", "The resistivity times λ is 55.2 × 10⁻¹⁶ Ω m² along b, 63.5 at 2° from [10−1] and 77.0 at 21° from the normal to the bc plane, with a harmonic mean of 64.1.", "The mean plasma frequency is 0.01 eV for the majority spin and 1.02 eV for the minority spin, which add in squares. In these sums the two spins have 0.00 and 0.32 states per eV and atom. With one relaxation time, the current's spin polarisation is 100%, in favour of the minority spin.", "The remaining notes are on the crystal's structure and ground state.", "The crystal comes out as a metal with its U, which suits insulators: a U favours moments, and an order of charges or orbitals that would open a gap can be missed.", "Spin–orbit coupling takes the ground state's density of states at the Fermi level from 0.36 to 0.23 per eV per atom."]}, "run_times": {"this_property": ["r²SCAN+U single point with band energies, 11 runs (20 atoms, 392 k-points, spin-polarised): from 39 s (bands at 88 k-points) to 98 s (bands at 320 k-points) on 16 vCPUs, summing to 12 min.", "BoltzTraP2, band interpolation and Boltzmann transport, 4 runs (20 atoms, 12 bands): from 4 s (88 irreducible k-points) to 13 s (1,650 irreducible k-points) on 4 vCPUs (Intel Xeon), summing to 25 s.", "Together these used 3.3 vCPU-hours."]}}